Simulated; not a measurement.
{"formula": "Pd5SbAs", "space_group": "P4/mmm", "property": "surface energy and work function", "of": {"face": "(0 0 1)", "termination": "half a plane of As, with 2 Pd at 1.48 Å beneath it as cut"}, "method": {"name": "r²SCAN on a slab", "program": "dft", "known_error": "In our r²SCAN tests, work functions were 0.2 eV too low on average and up to 0.7 (37 faces of 16 crystals), and five elements' mean surface energies within 21% of measurement; compounds' are untested."}, "notes": ["The surface stress is rough: in our test on one face of a metal, it went from 0.8 to 1.9 N/m with the mesh and the thickness.", "The cut leaves half of one plane on each side, and a face that ends in a whole plane can have very different values.", "The cut breaks 24.5 Pd–As (2.51 Å) and 12.2 Pd–Pd (2.97 Å) bonds per nm², for the two new faces together.", "The slab is bare and stoichiometric. A learned potential (PET-OMat) chose its cut and starting positions, from which r²SCAN relaxed it. A reconstruction may have been missed, and no other thickness was tried.", "The values leave out spin–orbit coupling."], "caution": "The crystal's structure or ground state is in some doubt; see the notes after the results.", "values": {"surface_energy_J_per_m2": 0.97, "work_function_eV": 5.08, "tensile_surface_stress_averaged_over_directions_N_per_m": 1.9, "outer_atoms_move_out_from_slab_middle_A": {"As": -0.26}}, "structure": {"cell": {"a": 4.043, "c": 7.035}, "sites": [["Pd", "1a", 0, 0, 0], ["Pd", "4i", 0, 0.5, 0.2893], ["Sb", "1c", 0.5, 0.5, 0], ["As", "1b", 0, 0, 0.5]], "relaxed_in": "r²SCAN", "starting_structure": "a calculated one from the Alexandria database", "slab": {"atoms": 28, "thickness_A": 14.1, "surface_cell": {"a": 5.72, "b": 5.72, "gamma": 90.0}}}, "ground_state": {"method": "r²SCAN", "program": "dft", "energy_above_hull_meV_per_atom": 13, "magnetic_order": "none"}, "notes_on_the_results": {"notes": ["Another cut of this face gives 1.07 J/m², as the mean of its two sides.", "The remaining notes are on the crystal's structure and ground state.", "Learned potentials relaxed some other structures of this formula and put them higher, and DFT didn't calculate them, so one may still be lower."]}, "run_times": {"this_property": ["The learned potential PET-OMat, first guess at the structure, which DFT may not use (7 atoms): 10 s on 4 vCPUs (Intel Xeon).", "The learned potential PET-OMat, screening and relaxations of candidate slabs, 3 runs (at most 112 atoms): from 41 s (1 face) to 4.0 min (13 faces) on 16 vCPUs (AMD EPYC), summing to 5.7 min.", "r²SCAN relaxation in a fixed cell, 5 runs (cell with vacuum): from 32 s (28 atoms, 49 k-points, 5 steps) to 92 s (28 atoms, 49 k-points, 7 steps) on 16 vCPUs (Intel Xeon), summing to 5.3 min.", "r²SCAN single point, 7 runs: from 21 s (14 atoms, 952 k-points) to 2.9 min (56 atoms, 56 k-points, cell with vacuum) on 16 vCPUs (Intel Xeon), summing to 8.1 min.", "r²SCAN single point, 2 runs (7 atoms): 59 s (1,904 k-points) and 1.7 min (1,800 k-points) on 4 vCPUs (Intel Xeon).", "Together these used 5.3 vCPU-hours.", "These runs were for 5 cuts of its faces together."]}}